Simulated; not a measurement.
{"stack_from_the_bottom_up": "Al-terminated CuAl2(110) | 7 atomic planes of Ta-terminated rock-salt TaN(111) | Al-terminated CuAl2(110)", "subject": "The electrical resistance and the adhesion of a thin crystalline layer between two conductors, as at the floor of a via in a chip's wiring.", "series": ["Conductors on both sides of 7 atomic planes of Ta-terminated rock-salt TaN(111) (what changes is the conductor, and with it the match of the lattices)", "Films of Ta-terminated rock-salt TaN(111) between two crystals of Al-terminated CuAl2(110) (what changes is the film's thickness)", "Liners between two crystals of Al-terminated CuAl2(110) (what changes is the liner, which is one sheet, a film of about 1 nm, or a few such films)"], "method": {"structure": "Plane-wave PAW r²SCAN in our DFT code, at 0 K, with a smooth cutoff centred on 510 eV and no spin–orbit coupling. The slab has 151 atoms and 60 Å², with vacuum beyond it and a dipole correction. Its crystals share one plane lattice, at which each bulk was relaxed along the normal. Each lead's outer planes keep that bulk's spacing, and the upper ones move as one block. The rest was relaxed with 12 k-points in the plane and 0.2 eV of Gaussian smearing, without spin.", "search": "The learned potentials PET-MAD-XS and PET-MAD proposed forms, in 2,160 relaxations and short anneals. Those varied each crystal's translation and twin, and the number of each lead's atoms at its face (by whole formula units), which come from or go to its bulk. The first, independent searches ended 0.52 and 0.55 J/m² over PET-MAD's lowest, and others went on from their forms, so a lower one may well exist. r²SCAN relaxed 5 forms, and the lowest that kept both leads' crystals whole is given. The faces, their terminations and orientation, and the repeat were chosen, and not searched. The interfaces were kept sharp, so mixing and reaction weren't tried. A separate search, which let N move, follows the structure.", "resistance": "Landauer transmission at zero bias between two semi-infinite perfect crystals, from plane-wave PAW DFT in our DFT code, in r²SCAN, PBEsol and LAK (the meta-GGA of Lebeda, Aschebrock and Kümmel), all on one structure. The junction's potential comes from a slab of 241 atoms, with about 15 Å or more of each crystal, k-points that span 38 Å or more, a Gaussian smearing of 0.1 eV and no search for lower electronic states. Each crystal's potential comes from a bulk run of its own. The plane waves fade out smoothly around 510 eV in r²SCAN, 480 eV in PBEsol and 570 eV in LAK. The conductance per area, G, is averaged over the electrons' energies at 300 K, with the atoms at rest, and is summed over 100 inequivalent k-points in r²SCAN, on a fixed mesh of 14×14. With G₁ and G₂ the perfect crystals' ballistic conductances, the specific resistance is 1/G − (1/G₁ + 1/G₂)/2, a formula that takes the arriving electrons' directions to be randomised. 1 fΩ m² is 10⁻¹⁵ Ω m².", "adhesion": "The work of adhesion parts two materials. A bare lead is left with a perfect, pure face, for which any atoms come from or go to its bulk, and a film stays on its other side. The stack has the same layers from both ends, so only its upper side was parted. When the TaN that is bared at TaN | upper CuAl2 was relaxed from its form in the stack, 1 N came out through its Ta plane. So that half was relaxed again with the film put back on its sites, and kept its ideal face. That one is used, and lies 0.76 J/m² over the first. Putting the film back can also undo a distortion inside it, whose energy is then in the work. Each half keeps the stack's plane lattice, and was shaken and relaxed by r²SCAN, with no search for reconstructions. The energies are single points with 28 k-points and 0.15 eV of smearing, extrapolated to none, each with a search for lower electronic states, which tries other magnetic orders in r²SCAN only. PBEsol and RPBE use r²SCAN's structures, scaled evenly to their own mean volume of the two leads."}, "checks_and_errors": {"resistance": "This method missed its lab check. On sharp joins of 27 pairs of elemental metals, the main method differed from the resistances measured in cold, mostly sputtered multilayers by a factor of 1.8 on average, with 16 too high, and several off by over threefold. A magnet counted by a quarter of the sum of its two spins' resistances. Without the 4 pairs that mix most in those samples the mean factor was 1.6. Where two pairs' measurements differ by over 75%, it ordered them rightly 83% of the time. Through a layer of h-BN it was many orders of magnitude under the one measurement, whose transferred sheet may not have been in clean contact. We found no usable measurement for a conducting liner, a residue or a compound's join. As a second code, SIESTA with TBtrans repeated 88 of our smaller junctions in PBEsol, on the same structures and by the same formula. Of those, 53 had a liner or residue, and 81 were drawn at random. It gave no result on 2 more. It hadn't finished 2 more. Our DFT code's whole resistance differed from SIESTA's by a median 1.9%, and by at most 17%.", "adhesion": "Works of adhesion missed our lab check, on 12 similar pairs, nearly all with Cu. Clean cells at 0 K differed from the measurements, most of which were made hot, by 99% of their size on average (10 too high).", "our_tests_of_these_stacks": "In 12 stacks, longer leads with refined k-points moved the resistance by under 4%, but by 9% through graphene. In eight, denser k-points moved the work by under 1%. Relaxing 4 Å more of each lead moved the work by up to 3%, and the resistance by up to 4% in six joins and by 5, 9 and 21% through three crystalline films. In 11 such stacks drawn at random, a search of twice the effort from another seed found a form over 0.01 J/m² lower once, by 0.08 J/m². The match matters more: Mo(001) | TiN(001) | Mo(001) had about three times the resistance and twice the adhesion with Mo[100] along TiN[110], atom for atom, as with their cube axes aligned, at 8:9 cells. ", "limits": "The film has no vacancies or grain boundaries, and its atoms are at rest, so it lacks a real film's own resistivity, and its resistance needn't rise with its thickness. A real liner is often amorphous, off its formula or oxidised. A small repeat has no widely spaced misfit dislocations, and fixes the crystals' orientation and strain. The given work keeps TaN's Ta face ideal, both in the stack and bare, though the bare face is only a local minimum. "}, "layers_in_r²SCAN": {"lower CuAl2": {"crystal": "θ phase", "surface_cells": 3, "principal_strains_in_the_plane_percent": [-0.4, -1.0], "strain_along_the_normal_percent": 0.6}, "TaN": {"crystal": "rock salt", "surface_cells": 7, "principal_strains_in_the_plane_percent": [2.1, 0.7], "height_from_its_lowest_atom_to_its_highest_A": 8.17, "mean_and_largest_distance_of_an_atom_from_its_crystal's_site_A": [0.23, 0.72], "least_angle_between_its_closest_rows_of_metal_atoms_and_those_of_the_crystal_below_deg": 17}, "upper CuAl2": {"crystal": "θ phase", "surface_cells": 3, "principal_strains_in_the_plane_percent": [-0.4, -1.0], "strain_along_the_normal_percent": 0.6, "least_angle_between_its_closest_rows_of_metal_atoms_and_those_of_the_crystal_below_deg": 17}, "atoms_added_to_the_lower_and_the_upper_lead's_perfect_face": [3, 3]}, "resistance": {"by_method": {"r²SCAN": {"specific_resistance_fOhm_m2": 3.45, "conductance_per_fOhm_m2": 0.2189, "perfect_crystal's_ballistic_conductance_per_fOhm_m2": 0.894, "percent_of_channels_reflected": 75.5, "change_in_the_resistance_on_every_other_k_point_percent": 1.2}, "PBEsol": {"specific_resistance_fOhm_m2": 3.31, "conductance_per_fOhm_m2": 0.227, "perfect_crystal's_ballistic_conductance_per_fOhm_m2": 0.916, "percent_of_channels_reflected": 75.2, "change_in_the_resistance_on_every_other_k_point_percent": -0.5}, "LAK": {"specific_resistance_fOhm_m2": 3.51, "conductance_per_fOhm_m2": 0.2152, "perfect_crystal's_ballistic_conductance_per_fOhm_m2": 0.88, "percent_of_channels_reflected": 75.6, "change_in_the_resistance_on_every_other_k_point_percent": 1.2}}, "range_across_methods_as_percent_of_their_mean": 5.8, "what_it_adds_to_a_via_of_10_by_10_nm_in_r²SCAN_ohm": 34.5}, "adhesion": {"TaN | upper CuAl2": {"work_of_adhesion_J_m2": {"r²SCAN": 3.54, "PBEsol": 3.66, "RPBE": 3.03}, "work_functions_of_the_parted_faces_in_r²SCAN_eV": {"lower half": 4.88, "upper half": 4.37}}}, "other_low_forms": [{"r²SCAN_energy_over_the_given_form_J_m2": 0.03, "r²SCAN_specific_resistance_fOhm_m2": 4.58, "doubts": ["Some of these results are doubtful; see the notes after them."], "notes_on_the_results": {"doubts": ["In r²SCAN: a crystal's potential in the slab strays from its bulk's by over 0.15 eV somewhere, so the slab may be too short."]}}], "with_copper_for_comparison": {"Cu(111) | 7 atomic planes of Ta-terminated rock-salt TaN(111) | Cu(111)": {"specific_resistance_fOhm_m2": {"r²SCAN": 2.15, "PBEsol": 2.08, "LAK": 2.22}, "least_work_of_adhesion_J_m2": {"r²SCAN": 4.02, "PBEsol": 4.27, "RPBE": 3.26}, "notes": ["These values are for the TaN's ideal Ta face. The lowest form that we found with N moved out from beneath such a face (2 N at the lower face and 2 N at the upper face, where each plane has 9 sites) is 0.63 J/m² lower in r²SCAN (8% of the two interfaces' summed works). Its resistance in fΩ m² is 3.26 in r²SCAN, 3.02 in PBEsol and 3.39 in LAK. Parting that form where it has such N takes 3.08 and 3.06 J/m² in r²SCAN, counted to bare TaN that keeps the moved N, and not to the ideal bare face, which mostly lies higher. That form also has the other twin and another number of atoms at a conductor's face."]}}, "bonds_and_charges_in_r²SCAN": {"lower CuAl2 | TaN": {"spacing_of_the_two_first_layers_A": 2.16, "their_ranges_of_heights_A": [0.68, 0.61], "pairs_of_the_two_materials": {"Al-N": {"shortest_A": 3.5}, "Al-Ta": {"shortest_A": 2.78, "within_3.19_A": {"per_nm2": 19.9, "mean_A": 2.89}}, "Cu-N": {"shortest_A": 3.3}, "Cu-Ta": {"shortest_A": 2.55, "within_3.32_A": {"per_nm2": 21.6, "mean_A": 2.85}}}, "atoms_at_the_interface": {"lower CuAl2": {"Al": {"atoms": 5}, "Cu": {"atoms": 3}}, "TaN": {"Ta": {"atoms": 7}}}}, "TaN | upper CuAl2": {"spacing_of_the_two_first_layers_A": 2.16, "their_ranges_of_heights_A": [0.61, 0.68], "pairs_of_the_two_materials": {"N-Al": {"shortest_A": 3.5}, "N-Cu": {"shortest_A": 3.3}, "Ta-Al": {"shortest_A": 2.78, "within_3.19_A": {"per_nm2": 19.9, "mean_A": 2.89}}, "Ta-Cu": {"shortest_A": 2.55, "within_3.32_A": {"per_nm2": 21.6, "mean_A": 2.85}}}, "atoms_at_the_interface": {"TaN": {"Ta": {"atoms": 7}}, "upper CuAl2": {"Al": {"atoms": 5}, "Cu": {"atoms": 3}}}}, "the leads' deeper relaxed planes": {"lower CuAl2": {"Al": {"atoms": 12}, "Cu": {"atoms": 6}}, "upper CuAl2": {"Al": {"atoms": 12}, "Cu": {"atoms": 6}}}}, "notes": ["These values are for the TaN's ideal Ta face. The lowest form that we found with N moved out from beneath such a face (3 N at the lower face and 2 N at the upper face, where each plane has 7 sites) is 0.27 J/m² lower in r²SCAN (4% of the two interfaces' summed works). Single points by PBEsol put it 0.06 higher. Its resistance in fΩ m² is 5.76 in r²SCAN, 5.02 in PBEsol and 6.25 in LAK. Parting that form where it has such N takes 2.17 and 2.27 J/m² in r²SCAN, counted to bare TaN that keeps the moved N, and not to the ideal bare face, which mostly lies higher. Some atoms of a conductor's face have also moved by over 1 Å in it.", "In r²SCAN, PBEsol and LAK: a crystal's potential in the slab strays from its bulk's by over 0.15 eV somewhere, so the slab may be too short."], "structure": {"about": "The relaxed slab. Its first 21 atoms and its next 21 are perfect crystal, which the lower and the upper lead continue.", "cell_A": [[8.3129, 0.0, 0.0], [-4.0688, 7.2488, 0.0], [0.0, 0.0, 46.0]], "atoms_A": [["Al", 1.565, 4.484, 10.769], ["Al", 5.692, 2.068, 10.769], ["Al", -2.563, 6.9, 10.769], ["Al", -1.179, 4.532, 9.419], ["Al", 2.949, 2.115, 9.419], ["Al", 3.007, 6.948, 9.419], ["Al", 0.18, 6.853, 9.419], ["Al", 4.308, 4.436, 9.419], ["Al", 0.122, 2.02, 9.419], ["Al", -2.563, 6.9, 8.069], ["Al", 1.565, 4.484, 8.069], ["Al", 5.692, 2.068, 8.069], ["Cu", 5.721, 4.484, 7.284], ["Cu", 1.535, 2.068, 7.284], ["Cu", 1.594, 6.9, 7.284], ["Cu", -0.528, 3.276, 7.284], ["Cu", 3.599, 0.86, 7.284], ["Cu", 3.657, 5.692, 7.284], ["Al", -0.499, 5.692, 6.5], ["Al", 3.628, 3.276, 6.5], ["Al", 7.755, 0.86, 6.5], ["Al", 2.666, 2.354, 35.076], ["Al", 2.724, 7.187, 35.076], ["Al", -1.462, 4.771, 35.076], ["Al", 5.409, 2.307, 36.426], ["Al", -2.846, 7.139, 36.426], ["Al", 1.282, 4.723, 36.426], ["Al", -0.019, 7.234, 36.426], ["Al", 4.108, 4.818, 36.426], ["Al", -0.077, 2.402, 36.426], ["Al", 2.724, 7.187, 37.776], ["Al", -1.462, 4.771, 37.776], ["Al", 2.666, 2.354, 37.776], ["Cu", 2.695, 4.771, 38.561], ["Cu", 6.822, 2.354, 38.561], ["Cu", -1.432, 7.187, 38.561], ["Cu", 0.631, 5.979, 38.561], ["Cu", 4.759, 3.562, 38.561], ["Cu", 0.573, 1.146, 38.561], ["Al", 4.729, 1.146, 39.345], ["Al", 4.788, 5.979, 39.345], ["Al", 0.602, 3.562, 39.345], ["Ta", 1.866, 2.617, 18.973], ["Ta", 4.987, 1.858, 18.835], ["Ta", 7.764, 0.562, 19.441], ["Ta", -1.575, 6.786, 19.369], ["Ta", 1.202, 5.783, 19.364], ["Ta", 4.138, 4.822, 19.04], ["Ta", -1.075, 3.835, 19.251], ["N", 1.355, 1.029, 20.399], ["N", 4.341, 0.376, 20.092], ["N", 3.075, 6.099, 20.5], ["N", -2.447, 5.151, 20.398], ["N", 0.68, 3.797, 20.434], ["N", 3.607, 2.97, 20.342], ["N", 6.58, 1.925, 20.459], ["Ta", 0.091, 2.099, 21.797], ["Ta", 3.081, 1.057, 21.707], ["Ta", 5.745, 0.05, 21.689], ["Ta", -3.475, 6.568, 21.694], ["Ta", -0.534, 5.346, 21.649], ["Ta", 2.39, 4.365, 21.482], ["Ta", 5.445, 3.338, 21.424], ["N", 7.554, 0.312, 23.024], ["N", -1.821, 6.586, 23.042], ["N", 1.304, 5.572, 22.988], ["N", 4.208, 4.627, 22.923], ["N", -1.2, 3.682, 22.858], ["N", 1.925, 2.669, 22.804], ["N", 4.932, 1.694, 22.821], ["Ta", 6.741, 1.956, 24.157], ["Ta", 1.092, 0.949, 24.138], ["Ta", 0.013, 7.155, 24.049], ["Ta", 2.972, 5.917, 24.421], ["Ta", -2.286, 4.89, 24.363], ["Ta", 0.638, 3.908, 24.197], ["Ta", 3.579, 2.687, 24.152], ["N", 5.906, 0.081, 25.386], ["N", -3.504, 6.284, 25.503], ["N", -0.576, 5.458, 25.411], ["N", 2.551, 4.103, 25.448], ["N", 5.342, 3.155, 25.345], ["N", -0.169, 1.63, 25.754], ["N", 2.818, 0.977, 25.447], ["Ta", 4.722, 1.444, 26.405], ["Ta", 7.499, 0.148, 27.01], ["Ta", -1.763, 6.637, 26.873], ["Ta", 1.179, 5.42, 26.594], ["Ta", 4.279, 4.433, 26.806], ["Ta", -1.098, 3.471, 26.481], ["Ta", 1.679, 2.469, 26.477], ["Al", 3.298, 2.135, 28.717], ["Al", 0.746, 1.21, 29.172], ["Al", 2.678, 4.955, 29.055], ["Cu", 4.816, -0.005, 28.495], ["Cu", 4.836, 6.065, 28.825], ["Cu", 0.649, 5.636, 30.213], ["Cu", -1.385, 7.12, 29.962], ["Cu", 6.915, 0.02, 29.995], ["Cu", 4.738, 3.713, 29.999], ["Al", 0.683, 3.364, 31.025], ["Al", 4.757, 1.107, 30.812], ["Al", 4.852, 5.981, 31.139], ["Al", 3.377, 3.499, 32.128], ["Al", 7.549, 1.23, 32.107], ["Al", -0.777, 5.891, 32.2], ["Al", 2.036, 1.136, 32.105], ["Al", 2.085, 5.995, 32.163], ["Al", 6.139, 3.59, 32.153], ["Al", 4.709, 1.172, 33.452], ["Al", 4.816, 5.96, 33.698], ["Al", 0.581, 3.57, 33.697], ["Cu", 0.645, 6.016, 34.292], ["Cu", 4.752, 3.535, 34.321], ["Cu", 0.578, 1.141, 34.268], ["Cu", -1.409, 7.213, 34.324], ["Cu", 2.695, 4.769, 34.279], ["Cu", 6.801, 2.321, 34.303], ["Al", -1.437, 4.789, 29.003], ["Cu", 0.65, 3.587, 28.629], ["Al", 6.245, 2.143, 28.727], ["Al", -3.194, 7.119, 17.129], ["Al", 3.427, 0.795, 16.673], ["Al", 5.738, 4.3, 16.791], ["Cu", -0.643, 2.011, 17.35], ["Cu", 3.581, 3.19, 17.021], ["Cu", -0.545, 3.619, 15.632], ["Cu", 1.488, 2.134, 15.883], ["Cu", 5.571, 1.985, 15.85], ["Cu", 3.679, 5.542, 15.846], ["Al", -0.577, 5.89, 14.82], ["Al", 7.729, 0.899, 15.033], ["Al", 3.565, 3.273, 14.706], ["Al", 5.04, 5.756, 13.717], ["Al", 4.937, 0.776, 13.738], ["Al", 0.881, 3.364, 13.645], ["Al", 2.137, 0.87, 13.74], ["Al", 6.332, 3.261, 13.683], ["Al", 2.277, 5.665, 13.693], ["Al", 7.776, 0.833, 12.393], ["Al", 3.599, 3.294, 12.147], ["Al", -0.479, 5.684, 12.148], ["Cu", -0.542, 3.238, 11.553], ["Cu", 3.664, 5.719, 11.524], ["Cu", 3.593, 0.864, 11.577], ["Cu", 1.511, 2.042, 11.521], ["Cu", 5.72, 4.486, 11.566], ["Cu", 1.615, 6.934, 11.542], ["Al", 1.541, 4.465, 16.843], ["Cu", -0.546, 5.668, 17.216], ["Al", 2.172, 7.112, 17.118]]}, "forms_with_N_moved_into_an_interface": {"method": "A separate search moved N from the plane just beneath either Ta face into the interface, and left vacancies. An N counts as moved if it ends beyond the outer Ta plane's mean height. In 315 relaxations, the learned potentials PET-MAD-XS and PET-MAD varied how many moved, their places and the crystals' translation. r²SCAN relaxed their lowest form for 4 counts of moved N. The share between the two faces is the potentials' choice, and an energy covers both. N wasn't taken from deeper planes or dissolved in a neighbour, so a lower form may well exist, and no barrier was calculated. The single points, transmissions and partings are made as for the given form, and the last two only where this one is lower.", "r²SCAN_energy_over_the_lowest_ideal_form_on_the_relaxations'_k_points_J_m2": {"0 N at the lower face and 1 at the upper": -0.08, "3 N at the lower face and 1 at the upper": -0.27, "3 N at the lower face and 2 at the upper": -0.3, "3 N at the lower face and 3 at the upper": -0.29}, "the_lowest": {"form": "At lower CuAl2 | TaN, 3 N, for a plane's 7, lie 1.0 to 1.1 Å beyond the mean height of the TaN's outer Ta plane, and 1.9 to 2.0 Å from the nearest atom (Al) of the other material. At TaN | upper CuAl2, 2 N, for a plane's 7, lie 1.0 to 1.1 Å beyond the mean height of the TaN's outer Ta plane, and 1.9 to 2.0 Å from the nearest atom (Al) of the other material. Some atoms of a conductor's face have also moved by over 1 Å in it.", "single_point_energy_over_the_given_form_J_m2": {"r²SCAN": -0.27, "PBEsol": 0.06, "RPBE": -0.24}, "specific_resistance_fOhm_m2": {"r²SCAN": 5.76, "PBEsol": 5.02, "LAK": 6.25}, "work_of_adhesion_with_the_moved_N_left_on_the_TaN_J_m2": {"lower CuAl2 | TaN": {"r²SCAN": 2.17, "PBEsol": 2.32, "RPBE": 1.67}, "TaN | upper CuAl2": {"r²SCAN": 2.27, "PBEsol": 2.51, "RPBE": 1.82}}, "notes": ["Its work is counted to a bare face that keeps that N, whereas the given form's is counted to the ideal one. So it can be the smaller though this stack is lower, and a cut that takes the N from the TaN wasn't tried.", "The TaN's distortion and the other material's face can change too, so the changes in energy and resistance needn't be the moved N's alone.", "In r²SCAN, PBEsol and LAK: a crystal's potential in the slab strays from its bulk's by over 0.15 eV somewhere, so the slab may be too short."], "structure": {"about": "The relaxed slab. Its first 21 atoms and its next 21 are perfect crystal, which the lower and the upper lead continue.", "cell_A": [[8.3129, 0.0, 0.0], [-4.0688, 7.2488, 0.0], [0.0, 0.0, 46.0]], "atoms_A": [["Al", 1.565, 4.484, 10.769], ["Al", 5.692, 2.068, 10.769], ["Al", -2.563, 6.9, 10.769], ["Al", -1.179, 4.532, 9.419], ["Al", 2.949, 2.115, 9.419], ["Al", 3.007, 6.948, 9.419], ["Al", 0.18, 6.853, 9.419], ["Al", 4.308, 4.436, 9.419], ["Al", 0.122, 2.02, 9.419], ["Al", -2.563, 6.9, 8.069], ["Al", 1.565, 4.484, 8.069], ["Al", 5.692, 2.068, 8.069], ["Cu", 5.721, 4.484, 7.284], ["Cu", 1.535, 2.068, 7.284], ["Cu", 1.594, 6.9, 7.284], ["Cu", -0.528, 3.276, 7.284], ["Cu", 3.599, 0.86, 7.284], ["Cu", 3.657, 5.692, 7.284], ["Al", -0.499, 5.692, 6.5], ["Al", 3.628, 3.276, 6.5], ["Al", 7.755, 0.86, 6.5], ["Al", -3.808, 6.926, 35.581], ["Al", 0.319, 4.51, 35.581], ["Al", 4.446, 2.093, 35.581], ["Al", -1.065, 6.878, 36.931], ["Al", 3.062, 4.462, 36.931], ["Al", -1.124, 2.046, 36.931], ["Al", -2.424, 4.557, 36.931], ["Al", 1.703, 2.141, 36.931], ["Al", 1.761, 6.973, 36.931], ["Al", 0.319, 4.51, 38.281], ["Al", 4.446, 2.093, 38.281], ["Al", -3.808, 6.926, 38.281], ["Cu", 0.29, 2.093, 39.065], ["Cu", 0.348, 6.926, 39.065], ["Cu", 4.475, 4.51, 39.065], ["Cu", -1.774, 3.301, 39.065], ["Cu", 2.353, 0.885, 39.065], ["Cu", 2.412, 5.718, 39.065], ["Al", -1.745, 5.718, 39.85], ["Al", 2.382, 3.301, 39.85], ["Al", 6.51, 0.885, 39.85], ["Ta", 3.352, 6.78, 19.587], ["Ta", -2.058, 5.578, 19.608], ["Ta", 0.956, 4.705, 19.707], ["Ta", 3.892, 3.627, 19.606], ["Ta", -1.412, 2.588, 19.582], ["Ta", 1.586, 1.576, 19.593], ["Ta", 4.465, 0.494, 19.587], ["N", 2.726, 5.015, 20.9], ["N", 5.633, 3.856, 18.58], ["N", 0.375, 2.933, 20.882], ["N", 3.376, 1.924, 18.577], ["N", 6.246, 0.91, 18.517], ["N", -3.167, 7.078, 20.83], ["N", -0.25, 6.037, 20.877], ["Ta", 1.623, 6.564, 21.936], ["Ta", 4.615, 5.217, 21.947], ["Ta", -0.99, 4.267, 21.938], ["Ta", 2.262, 3.142, 21.976], ["Ta", 5.102, 2.255, 21.953], ["Ta", -0.461, 1.165, 21.938], ["Ta", 2.742, 0.346, 21.918], ["N", 0.94, 4.602, 23.256], ["N", 3.875, 3.638, 23.377], ["N", -1.417, 2.55, 23.375], ["N", 1.442, 1.56, 23.272], ["N", 4.475, 0.536, 23.287], ["N", 3.412, 6.708, 23.296], ["N", -1.968, 5.751, 23.248], ["Ta", -0.181, 6.077, 24.579], ["Ta", 2.61, 5.156, 24.643], ["Ta", 5.67, 3.976, 24.48], ["Ta", 0.399, 2.985, 24.571], ["Ta", 3.254, 1.728, 24.648], ["Ta", 6.198, 0.71, 24.637], ["Ta", -2.995, 7.113, 24.588], ["N", -0.847, 4.241, 25.736], ["N", 2.152, 3.26, 25.782], ["N", 5.091, 2.314, 25.702], ["N", -0.252, 1.21, 25.786], ["N", 2.768, -0.004, 27.946], ["N", 1.355, 6.29, 28.074], ["N", 4.505, 5.365, 25.722], ["Ta", -1.992, 5.732, 26.82], ["Ta", 0.923, 4.569, 27.004], ["Ta", 3.904, 3.653, 26.999], ["Ta", 6.843, 2.565, 27.01], ["Ta", 1.567, 1.434, 27.031], ["Ta", 4.531, 0.614, 26.953], ["Ta", 3.235, 6.707, 26.969], ["Al", -3.421, 6.776, 29.219], ["Al", 2.359, 5.676, 29.654], ["Al", 0.198, 2.446, 29.288], ["Cu", -1.809, 4.351, 28.953], ["Cu", 2.407, 3.298, 29.115], ["Cu", 6.545, 2.944, 30.803], ["Cu", 4.42, 4.475, 30.46], ["Cu", 0.249, 4.56, 30.595], ["Cu", 2.171, 1.087, 30.519], ["Al", 6.301, 0.651, 31.525], ["Al", -1.905, 5.758, 31.242], ["Al", 2.346, 3.355, 31.509], ["Al", 0.89, 0.814, 32.68], ["Al", 1.011, 5.758, 32.643], ["Al", 5.051, 3.189, 32.722], ["Al", 3.79, 5.707, 32.607], ["Al", -0.364, 3.29, 32.723], ["Al", 3.633, 0.878, 32.615], ["Al", -1.78, 5.747, 33.92], ["Al", 2.408, 3.282, 34.141], ["Al", 6.512, 0.892, 34.199], ["Cu", -1.773, 3.345, 34.805], ["Cu", 2.352, 0.856, 34.825], ["Cu", 2.406, 5.71, 34.798], ["Cu", 4.482, 4.537, 34.814], ["Cu", 0.297, 2.098, 34.81], ["Cu", 0.327, 6.898, 34.811], ["Al", 4.576, 2.251, 29.369], ["Cu", 6.632, 0.935, 29.166], ["Al", -0.174, 6.733, 29.418], ["Al", -2.764, 6.95, 17.241], ["Al", 3.428, 1.279, 16.815], ["Al", 5.554, 4.333, 16.778], ["Cu", -0.482, 1.336, 17.306], ["Cu", 2.556, 4.963, 17.611], ["Cu", -0.836, 3.299, 15.605], ["Cu", 1.311, 1.847, 15.725], ["Cu", 5.257, 2.21, 15.479], ["Cu", 3.757, 5.971, 15.828], ["Al", -0.525, 5.688, 15.002], ["Al", 7.424, 0.925, 14.834], ["Al", 3.116, 3.604, 15.421], ["Al", 5.022, 5.764, 13.663], ["Al", 4.83, 0.644, 13.696], ["Al", 0.841, 3.301, 13.719], ["Al", 2.117, 0.789, 13.642], ["Al", 6.326, 3.247, 13.52], ["Al", 2.28, 5.69, 13.743], ["Al", 7.785, 0.832, 12.216], ["Al", 3.612, 3.288, 12.545], ["Al", -0.533, 5.709, 12.226], ["Cu", -0.507, 3.282, 11.529], ["Cu", 3.627, 5.651, 11.536], ["Cu", 3.6, 0.894, 11.55], ["Cu", 1.566, 2.112, 11.543], ["Cu", 5.693, 4.471, 11.529], ["Cu", 1.587, 6.892, 11.532], ["Al", 0.646, 3.527, 17.408], ["Cu", -0.369, 5.939, 17.445], ["Al", 1.683, 7.191, 16.872]]}}}, "run_times": ["r²SCAN relaxation of a bulk crystal, in our DFT code, 2 runs (6 atoms): 15 to 16 s each on 16 vCPUs (AMD EPYC).", "r²SCAN relaxation of a bulk crystal, in our DFT code (2 atoms): 6 s on 8 vCPUs (AMD EPYC).", "r²SCAN relaxation of the bulk crystals on their common plane lattice, in our DFT code (2 atoms): 141 s on 16 vCPUs (AMD EPYC).", "search for the stack's forms with the learned potentials PET-MAD-XS and PET-MAD, 8 runs (145 to 151 atoms): 809 to 2,394 s each on 16 vCPUs (AMD EPYC, Intel Xeon).", "r²SCAN relaxation of the stack, in our DFT code, 5 runs (145 to 151 atoms): 44 to 76 s each on one H200.", "r²SCAN single point of a strained bulk crystal, in our DFT code, 2 runs (6 atoms): 82 to 101 s each on 16 vCPUs (AMD EPYC).", "r²SCAN single point, in our DFT code, 3 runs (48 to 151 atoms): 24 to 87 s each on one H200.", "r²SCAN relaxation of one of the parted halves, in our DFT code, 2 runs (48 to 100 atoms): 8 to 40 s each on one H200.", "r²SCAN relaxation of one of the parted halves, in our DFT code, 5 runs (48 to 100 atoms): 11 to 31 s each on one H100.", "r²SCAN single point, in our DFT code, in which at least one calculation stopped for want of memory, 3 runs: 519 to 619 s each on 16 vCPUs (AMD EPYC).", "r²SCAN single point, in our DFT code, 4 runs (100 to 151 atoms): 66 to 82 s each on one H100.", "PBEsol relaxation of a bulk crystal, in our DFT code, 2 runs (6 atoms): 12 to 13 s each on 16 vCPUs (AMD EPYC).", "PBEsol single point, in our DFT code, in which at least one calculation stopped for want of memory, 3 runs: 240 to 308 s each on 16 vCPUs (AMD EPYC).", "PBEsol single point, in our DFT code, 4 runs (100 to 151 atoms): 32 to 46 s each on one H100.", "RPBE relaxation of a bulk crystal, in our DFT code, 2 runs (6 atoms): 21 s each on 16 vCPUs (AMD EPYC).", "RPBE single point, in our DFT code, in which at least one calculation stopped for want of memory, 3 runs: 229 to 309 s each on 16 vCPUs (AMD EPYC).", "RPBE single point, in our DFT code, 4 runs (100 to 151 atoms): 45 to 55 s each on one H100.", "PBEsol single point, in our DFT code, 2 runs (48 to 151 atoms): 13 to 41 s each on one H200.", "RPBE single point, in our DFT code, 2 runs (48 to 151 atoms): 16 to 52 s each on one H200.", "PBEsol single point of a strained bulk crystal, in our DFT code, 2 runs (6 atoms): 43 to 56 s each on 16 vCPUs (AMD EPYC).", "RPBE single point of a strained bulk crystal, in our DFT code, 2 runs (6 atoms): 52 to 58 s each on 16 vCPUs (AMD EPYC).", "r²SCAN transmission in our DFT code, 2 runs (241 atoms): 82 to 89 s each on one H200.", "PBEsol transmission in our DFT code (241 atoms): 75 s on one H200.", "LAK transmission in our DFT code (241 atoms): 101 s on one H200.", "search for forms with N moved into an interface with the learned potentials PET-MAD-XS and PET-MAD (151 atoms): 659 s on 16 vCPUs (AMD EPYC).", "r²SCAN relaxation of the stack, in our DFT code, 4 runs (151 atoms): 40 to 54 s each on one H100.", "r²SCAN single point, in our DFT code, 2 runs (48 atoms): 306 to 370 s each on 16 vCPUs (AMD EPYC).", "PBEsol single point, in our DFT code, 2 runs (48 atoms): 125 to 148 s each on 16 vCPUs (AMD EPYC).", "RPBE single point, in our DFT code, 2 runs (48 atoms): 155 to 180 s each on 16 vCPUs (AMD EPYC).", "r²SCAN transmission in our DFT code (241 atoms): 98 s on one H100.", "PBEsol transmission in our DFT code (241 atoms): 89 s on one H100.", "LAK transmission in our DFT code (241 atoms): 106 s on one H100."]}